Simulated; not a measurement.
{"formula": "AuIn2", "space_group": "Fm-3m", "property": "pair of antisites", "of": {"defect": "Au and In on each other's sites", "charge": 0}, "method": {"name": "r²SCAN supercell, relaxed in a fixed cell", "program": "dft", "known_error": "It wasn't checked against measurement; in seven tests a larger cell changed it by up to 0.34 eV, and may change it by more where the two atoms aren't neighbours or leave their sites."}, "notes": ["Two nearby atoms of unlike elements, from among Au and In, were exchanged in a supercell of 48 atoms that repeats every 11.4 Å, and all atoms were relaxed in the fixed cell.", "The values leave out spin–orbit coupling."], "values": {"energy_to_exchange_two_nearby_atoms_eV": 1.36}, "structure": {"cell": {"a": 6.571}, "sites": [["Au", "4a", 0, 0, 0], ["In", "8c", 0.25, 0.25, 0.25]], "relaxed_in": "r²SCAN", "starting_structure": "a measured one from the Crystallography Open Database"}, "ground_state": {"method": "r²SCAN", "program": "dft", "energy_above_hull_meV_per_atom": 0, "magnetic_order": "none"}, "notes_on_the_results": {"notes": ["The pair is Au–In (2.85 Å), whose exchange takes 1.36 eV.", "The mean distance to the atoms that were nearest to each site goes from 2.85 to 2.98 Å with In on Au's site and from 2.85 to 2.87 Å with Au on In's site.", "A learned potential (PET-OMat) gave DFT its first guess, and found no other low minimum by pushing the atoms around this pair, leaving aside any in which it goes back."]}, "run_times": {"this_property": ["The learned potential PET-OMat, relaxations of a supercell with an antisite pair (48 atoms, 1 defect position): 20 s on 16 vCPUs (Intel Xeon).", "r²SCAN relaxation in a fixed cell, 2 runs (48 atoms, 3×3×3 k-mesh): 1.9 min (4 steps) and 3.0 min (6 steps) on 16 vCPUs (AMD EPYC).", "r²SCAN single point, 2 runs (3 atoms): 4 s (432 k-points) and 6 s (2,000 k-points) on 4 vCPUs (Intel Xeon).", "r²SCAN single point (48 atoms, 5×5×5 k-mesh): 3.0 min on 16 vCPUs (Intel Xeon).", "Together these used 2.2 vCPU-hours.", "Its runs, timed or not, include those on the perfect crystal."]}}